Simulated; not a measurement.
{"title": "SiI₂ leaving (*Si)₂(*SiI)SiI, with its neighbour's I, on Si(100)-(2×1), with one I on each dimer atom", "sort": "elimination of a divalent product", "process": "chemical etching, by neutral molecules or atoms in a vacuum, with no ions, light or solvent", "equation": "(*Si)₂(*SiI)SiI → the surface without it + SiI₂(g)", "notation": "A star marks an atom that is bound to the rest of the solid, a dot a dangling bond, and (g) one molecule or atom in the gas.", "surface": "Si(100)-(2×1), with one I on each dimer atom. It was made from the H-ended face, with I in place of each H.", "series": [{"series": "A surface atom takes its neighbour's end group and leaves with two (the atom's end groups: I; the atom's bonds to the solid: 3; the group that moves: I)", "what_changes": "the surface and its site", "here": "Si(100)-(2×1), with one I on each dimer atom; site 1; (*Si)₂(*SiI)SiI"}, {"series": "A surface atom takes its neighbour's end group and leaves with two (the surface: Si(100)-(2×1), with one X on each dimer atom; the site: 1; the atom's end groups: X; the atom's bonds to the solid: 3; the group that moves: X)", "what_changes": "the halogen X", "here": "I"}], "method": {"slab": "The slab was cut from the bulk crystal, with 7 atomic layers and an H-capped back. The lowest 2 layers and their H are held. For this record DFT relaxed all but the 32 held atoms of the slab's 80 (Si₅₆H₁₆I₈), in a periodic cell of 10.87 by 10.87 Å at 90° (1.18 nm²) that is 27.5 Å high.", "dft": "Plane-wave PAW DFT, with a cutoff of 510 eV (around which the plane waves fade out), a 2×2 mesh of k-points shifted from Γ by 0.5 and 0.5 of a step, Gaussian smearing of 0.01 eV and a dipole correction. Each gas is one molecule in a box, at the same cutoff. Structures were converged on r²SCAN+rVV10's own forces, to 0.03 eV/Å unless a doubt says otherwise, by our optimiser, in which a learned potential only chooses the next point. Each energy is then a single point with a search for lower electronic states, magnetic ones included. The values in HSE06-D3(BJ), rev-vdW-DF2 and RPBE are such single points on r²SCAN+rVV10's structures, and not those methods' own minima or saddles. RPBE has no dispersion term, so can put a state that dispersion binds, as it does a large adsorbed molecule, far too high.", "search": "Paths were searched with the potential PET-MAD (PET-MAD-S 1.6, learned from r²SCAN without spin), with D3(BJ) added. From 3 choices of reacting atoms it relaxed 285 poses with the bonds half made, tried to climb from 5 of them to saddles, and drove the bonds from 30 other starts, and found 12 paths, repeats included. The choices were of these sorts: directly; with the two other neighbours drawn together; with the giver drawn towards the vacancy. 2 of the lowest paths were then tried in DFT. The record gives the lowest, preferring those without side reactions. Each saddle has a negative curvature in DFT, and was followed down on both sides. A lower path, or another reaction altogether, may exist. Beside those counts, a second search from 24 new starts, with another learned potential, offered DFT no further path. The lowest product was also sought by a second search, from new starts.", "zero_point_terms": "They are harmonic, from the vibrations of 15 atoms at and around the reacting bonds, with all the others held."}, "known_errors": ["Against seven measured activation energies of eliminations from silanes, halodisilanes and germanes in the gas, r²SCAN+rVV10 with zero-point terms was off by 0.18 eV on average (8%), and missed our mark on the changes between like reactions (0.28 eV off, or about 100% of their mean size). On those molecules ωB97M-V (7%) and CCSD(T) (5%) met our marks. Taking SiF₂, SiCl₂, GeCl₂ or GeBr₂ out of a whole dimer on a perfect (100) terrace needed about twice the energy that their measured desorption temperatures imply (2.1 eV or 93% more, for an assumed prefactor of 10¹⁴ per second), which missed our mark, so a real face probably loses them by another route.", "In a random 44 steps with a whole barrier, a harder search from another seed moved that by a mean 0.04 eV (3%), and lowered no highest saddle by over 0.05 eV, but in two it found only a barrier 0.3 or 0.5 eV (5 or 48%) higher. Of eight with a partial or stray path, it lowered one by 1.05 eV (75% of those barriers' mean). Of 11 with no barrier, it gave a saddle in one. ", "Energies are electronic ones, extrapolated to no smearing, with no zero-point, thermal or entropy terms and no spin–orbit coupling. They hold for this slab and coverage, and the slab's size wasn't varied for this case."], "doubts": ["This takes an atom from a perfect terrace, and leaves its neighbour stranded beside the vacancy. On a real face that neighbour can move away, and atoms at steps and defects can leave first, which weren't calculated.", "This face is ideally flat, whereas an etched wafer is rougher.", "Some of these results are doubtful; see the notes after them."], "reacting_bonds": {"mechanism_searched": "The reacting Si atom takes I from a neighbour to which it's bonded, and parts from all three of its neighbours.", "site_and_mechanism": "with the two other neighbours drawn together", "bonds_to_form": ["Si49–I76"], "bonds_to_break": ["Si52–I76", "Si49–Si41", "Si49–Si48", "Si49–Si52"], "pairs_that_the_search_drew_together": ["Si41–Si48"]}, "outcome": "One saddle was found on the path. The step's largest rise is from the surface before the step to the products apart. The path's end is barely a minimum, and would hardly last.", "values": [{"quantity": "barrier", "definition": "The energy of the saddle less that of the surface before the step.", "eV": {"r²SCAN+rVV10": 4.38, "HSE06-D3(BJ)": 4.56, "rev-vdW-DF2": 3.65, "RPBE": 3.07}, "agreement": "The slab's 3 methods with dispersion span 0.91 eV, or 21% of r²SCAN+rVV10's value.", "zero_point_term_to_add_eV": {"r²SCAN+rVV10": -0.1}}, {"quantity": "reverse barrier", "definition": "The energy of the saddle less that of the path's end.", "eV": {"r²SCAN+rVV10": 0.01, "HSE06-D3(BJ)": 0.0, "rev-vdW-DF2": 0.02, "RPBE": 0.02}, "agreement": "The slab's 3 methods with dispersion span 0.02 eV.", "zero_point_term_to_add_eV": {"r²SCAN+rVV10": 0.0}}, {"quantity": "largest rise", "definition": "Each method's own largest rise from one state to a later one, between the reactants and the products, among the states that it calculated. In r²SCAN+rVV10 it's from the surface before the step to the products apart.", "eV": {"r²SCAN+rVV10": 5.13, "HSE06-D3(BJ)": 5.67, "rev-vdW-DF2": 4.38, "RPBE": 3.07}, "agreement": "The slab's 3 methods with dispersion span 1.29 eV, or 25% of r²SCAN+rVV10's value.", "zero_point_term_to_add_eV": {"r²SCAN+rVV10": -0.11}}, {"quantity": "reaction energy", "definition": "The energy of the products apart less that of the surface before the step. It's negative where the step releases energy. The surface after is the lowest of 4 relaxed forms.", "eV": {"r²SCAN+rVV10": 5.13, "HSE06-D3(BJ)": 5.67, "rev-vdW-DF2": 4.38, "RPBE": 2.87}, "agreement": "The slab's 3 methods with dispersion agree on the sign, and span 1.29 eV, or 25% of r²SCAN+rVV10's value. RPBE, without dispersion, has the same sign as r²SCAN+rVV10.", "zero_point_term_to_add_eV": {"r²SCAN+rVV10": -0.11}}, {"quantity": "reaction energy before anything leaves", "definition": "The energy of the path's end less that of the surface before the step.", "eV": {"r²SCAN+rVV10": 4.37, "HSE06-D3(BJ)": 4.56, "rev-vdW-DF2": 3.63, "RPBE": 3.05}, "agreement": "The slab's 3 methods with dispersion agree on the sign, and span 0.93 eV, or 21% of r²SCAN+rVV10's value. RPBE, without dispersion, has the same sign as r²SCAN+rVV10.", "zero_point_term_to_add_eV": {"r²SCAN+rVV10": -0.1}}, {"quantity": "desorption energy of what leaves", "definition": "The energy of the products apart less that of the path's end. It includes the surface's relaxation afterwards, and no barrier to it was searched for.", "eV": {"r²SCAN+rVV10": 0.76, "HSE06-D3(BJ)": 1.11, "rev-vdW-DF2": 0.75, "RPBE": -0.18}, "agreement": "The slab's 3 methods with dispersion agree on the sign, and span 0.36 eV, or 47% of r²SCAN+rVV10's value. RPBE, without dispersion, has the opposite sign to r²SCAN+rVV10.", "zero_point_term_to_add_eV": {"r²SCAN+rVV10": -0.01}}], "rate_constants": {"about": "log₁₀ of rates in s⁻¹ over one saddle at one site, by harmonic transition-state theory. Each takes its method's energies, and r²SCAN+rVV10's quantum vibrations of the atoms that the zero-point terms cover, with those under 50 cm⁻¹ raised to that. The spread is that of the methods with dispersion. It isn't the whole error, since tunnelling, other paths, anharmonic motion and the other atoms' entropy are left out. None is given where a barrier is too low for the theory, or from a molecule that the method binds by under 3kT. They haven't been checked against measurements, and aren't rates of growth or etching.", "tables": [{"of": "From the surface before the step over the saddle. The products lie above this saddle, so the whole step can be far slower.", "rates": [{"celsius": 25, "log10_per_second": {"r²SCAN+rVV10": -58.6, "HSE06-D3(BJ)": -61.6, "rev-vdW-DF2": -46.2, "RPBE": -36.4}, "spread_in_decades": 15.4}, {"celsius": 250, "log10_per_second": {"r²SCAN+rVV10": -27.0, "HSE06-D3(BJ)": -28.7, "rev-vdW-DF2": -20.0, "RPBE": -14.4}, "spread_in_decades": 8.7}, {"celsius": 600, "log10_per_second": {"r²SCAN+rVV10": -10.2, "HSE06-D3(BJ)": -11.2, "rev-vdW-DF2": -6.0, "RPBE": -2.6}, "spread_in_decades": 5.2}]}]}, "notes": ["A separate search over sites and conformers found no product of this equation alone that lies more than 0.05 eV below this path's.", "HSE06-D3(BJ)'s values are less sure, since the program warned of the saddle and the path's end (dispersion reference change)."], "states": {"about": "All of these are r²SCAN+rVV10's, unless a key names another method. An atom's number is its place in the cell, and a bonded neighbour is any atom within about 1.3 times the sum of the covalent radii, which at a saddle can be a mere contact. Energies count from the surface before the step, with any arriving gas far away. An imaginary wavenumber is from DFT's curvature along a direction that the optimiser's model gave, so its size is a lower limit. Bader's charges are left out where their basins were doubtful, and on a slab with covalent bonds between like atoms, where their signs can mislead. Löwdin's are on another scale, and are too positive by the electrons that their orbitals miss, as their mean shows. A slab's gap and edges are those of the whole thin slab at its k-points, surface states and underside included, so they aren't the material's own. Those points omit Γ, so they can overstate even the slab's gap, and serve only to compare states. Where a molecule has no bound empty level, its LUMO is a state of its box. The dipole is the whole cell's, and is positive where its positive end is on top.", "in_order": [{"state": "the surface before the step", "is": "a minimum", "energy_eV": 0.0, "lengths_Å": {"Si49–I76": 3.72, "Si52–I76": 2.46, "Si49–Si41": 2.33, "Si49–Si48": 2.33, "Si49–Si52": 2.41, "Si41–Si48": 3.92}, "bonded_neighbours_Å": {"Si41": "Si49 2.33, Si37 2.35, Si34 2.37, Si50 2.38", "Si48": "Si49 2.33, Si36 2.35, Si33 2.37, Si56 2.38", "Si49": "Si48 2.33, Si41 2.33, Si52 2.41, I73 2.45", "Si52": "Si44 2.38, Si43 2.38, Si49 2.41, I76 2.46", "I76": "Si52 2.46"}, "loewdin_charges_e": {"Si41": 0.02, "Si48": 0.02, "Si49": 0.17, "Si52": 0.17, "I76": -0.04, "mean of all atoms": 0.04}, "gap_eV": {"r²SCAN+rVV10": 1.4, "HSE06-D3(BJ)": 1.84}, "band_edges_from_the_vacuum_eV": {"r²SCAN+rVV10": {"highest_filled": -5.54, "lowest_empty": -4.14}, "HSE06-D3(BJ)": {"highest_filled": -5.84, "lowest_empty": -4.0}}, "dipole_e_Å": -0.29}, {"state": "the path's start", "is": "a minimum", "energy_eV": 0.0, "lengths_Å": {"Si49–I76": 3.72, "Si52–I76": 2.46, "Si49–Si41": 2.33, "Si49–Si48": 2.33, "Si49–Si52": 2.41, "Si41–Si48": 3.92}}, {"state": "the saddle", "is": "a saddle", "energy_eV": 4.38, "lengths_Å": {"Si49–I76": 2.51, "Si52–I76": 4.06, "Si49–Si41": 4.72, "Si49–Si48": 4.52, "Si49–Si52": 3.41, "Si41–Si48": 2.96}, "angles_deg": {"Si52–I76–Si49": 57, "Si41–Si49–I76": 137, "Si48–Si49–I76": 145, "Si52–Si49–I76": 85}, "imaginary_wavenumber_per_cm": 26, "bonded_neighbours_Å": {"Si41": "Si37 2.35, Si34 2.38, Si50 2.46", "Si48": "Si36 2.36, Si33 2.39, Si56 2.46", "Si49": "I76 2.51, I73 2.54", "Si52": "Si44 2.40, Si43 2.41, I79 2.80", "I76": "Si49 2.51"}, "loewdin_charges_e": {"Si41": 0.03, "Si48": 0.03, "Si49": 0.22, "Si52": -0.01, "I76": -0.08, "mean of all atoms": 0.04}, "gap_eV": {"r²SCAN+rVV10": 0.66, "HSE06-D3(BJ)": 1.02}, "dipole_e_Å": -0.48, "other_bonds_since_the_reactants": "Si52–I79 formed"}, {"state": "the path's end", "is": "a minimum", "energy_eV": 4.37, "lengths_Å": {"Si49–I76": 2.51, "Si52–I76": 4.04, "Si49–Si41": 4.54, "Si49–Si48": 4.53, "Si49–Si52": 3.65, "Si41–Si48": 2.93}, "bonded_neighbours_Å": {"Si41": "Si37 2.36, Si34 2.39, Si50 2.46, Si48 2.93", "Si48": "Si36 2.36, Si33 2.39, Si56 2.46, Si41 2.93", "Si49": "I76 2.51, I73 2.54", "Si52": "Si44 2.40, Si43 2.40, I79 2.81", "I76": "Si49 2.51"}, "loewdin_charges_e": {"Si41": 0.03, "Si48": 0.03, "Si49": 0.19, "Si52": -0.01, "I76": -0.08, "mean of all atoms": 0.04}, "gap_eV": {"r²SCAN+rVV10": 0.72, "HSE06-D3(BJ)": 1.09}, "dipole_e_Å": -0.51, "other_bonds_since_the_reactants": "Si52–I79 formed"}, {"state": "the surface after the step", "is": "a minimum", "lengths_Å": {"Si41–Si48": 2.98}, "bonded_neighbours_Å": {"Si41": "Si37 2.36, Si34 2.38, Si50 2.46", "Si48": "Si36 2.36, Si33 2.38, Si56 2.46", "Si52": "Si44 2.39, Si43 2.39, I79 2.75"}, "loewdin_charges_e": {"Si41": 0.03, "Si48": 0.03, "Si52": -0.03, "mean of all atoms": 0.04}, "gap_eV": {"r²SCAN+rVV10": 0.74, "HSE06-D3(BJ)": 1.09}, "band_edges_from_the_vacuum_eV": {"r²SCAN+rVV10": {"highest_filled": -5.47, "lowest_empty": -4.73}, "HSE06-D3(BJ)": {"highest_filled": -5.71, "lowest_empty": -4.63}}, "dipole_e_Å": -0.27, "other_bonds_since_the_reactants": "Si52–I79 formed"}, {"state": "the leaving gas", "is": "a molecule of SiI₂", "lengths_Å": {"Si49–I76": 2.48}, "bonded_neighbours_Å": {"Si49": "I76 2.48, I73 2.48", "I76": "Si49 2.48"}, "loewdin_charges_e": {"Si49": 0.26, "I76": -0.05, "mean of all atoms": 0.05}, "homo_lumo_gap_eV": {"r²SCAN+rVV10": 2.46, "HSE06-D3(BJ)": 3.12}}]}, "structures": {"about": "Positions in Å of the reacting groups and the atoms that hold them, with the vacuum along +z. The minima and saddles are r²SCAN+rVV10's. The slab is periodic in its plane, so two bonded atoms may be printed a cell apart.", "the path's start": "Si33 0.00 5.44 12.48; Si34 2.72 8.15 12.48; Si36 2.72 2.72 12.24; Si37 5.44 5.44 12.24; Si41 4.17 6.75 13.72; Si43 4.04 1.46 13.73; Si44 6.70 4.12 13.73; Si48 1.40 3.98 13.72; Si49 3.16 4.99 14.85; Si50 6.00 7.59 14.99; Si52 4.86 3.29 15.00; Si56 0.57 2.15 14.99; I73 2.24 5.92 16.92; I76 5.05 3.10 17.45; I79 7.67 0.48 16.92", "the saddle": "Si33 0.02 5.50 12.50; Si34 2.66 8.13 12.49; Si36 2.82 2.79 12.28; Si37 5.37 5.33 12.28; Si41 3.83 6.42 13.68; Si43 4.15 1.47 13.75; Si44 6.68 4.01 13.75; Si48 1.73 4.34 13.69; Si49 3.49 4.23 17.85; Si50 5.71 7.45 14.88; Si52 5.33 2.83 15.34; Si56 0.71 2.44 14.87; I73 2.36 5.71 19.57; I76 5.03 2.99 19.39; I79 7.12 1.02 16.52", "the path's end": "Si33 0.02 5.50 12.50; Si34 2.66 8.13 12.50; Si36 2.83 2.79 12.27; Si37 5.37 5.33 12.27; Si41 3.81 6.41 13.67; Si43 4.15 1.47 13.73; Si44 6.69 4.00 13.73; Si48 1.75 4.34 13.67; Si49 3.44 4.68 17.86; Si50 5.70 7.42 14.88; Si52 5.31 2.85 15.32; Si56 0.73 2.45 14.88; I73 2.22 5.94 19.70; I76 4.88 3.24 19.32; I79 7.11 1.04 16.52"}, "notes_on_the_results": {"doubts": ["The layer is crowded, with a I of the reacting atom 3.75 Å from another atom's, and the energies include that strain or its relief.", "In the surface after the step I79 bridges Si52 and Si55, which the equation doesn't show.", "At the saddle none of the step's own bonds is clearly forming or breaking: each is either well beyond a bond's length or little changed by the unstable mode, in which Si49 moves most. So it's either a very loose saddle or that of another motion on the way, such as a group's turning. Values that rest on it are this path's, and a better path may lie lower."]}, "run_times": ["r²SCAN+rVV10 relaxation, with the learned potential PET-MAD choosing the steps, 16 runs (77 to 80 atoms): 39 to 337 s each on 16 vCPUs (AMD EPYC, Intel Xeon, Intel Xeon 6975P-C).", "r²SCAN+rVV10 single point, with a search for lower electronic states, 21 runs (77 to 80 atoms): 68 to 708 s each on 16 vCPUs (AMD EPYC, Intel Xeon, Intel Xeon 6975P-C, Intel Xeon Platinum 8488C).", "search for the step's paths with the learned potential PET-MAD and D3(BJ), 2 runs (80 atoms): 1,699 to 2,867 s each on 16 vCPUs (AMD EPYC).", "starts for a second search with the learned potential PET-MAD and D3(BJ), 2 runs (80 atoms): 230 to 258 s each on 8 vCPUs (AMD EPYC).", "searches for saddles and their ends with a learned potential, and not DFT, 2 runs (80 atoms): 54 to 62 s each on one shared H100.", "r²SCAN+rVV10 search for saddles and their ends in the DFT code, with the learned potential PET-MAD choosing the steps, 2 runs (80 atoms): 12,901 to 18,193 s each on 16 vCPUs (Intel Xeon).", "search for the lowest product with the learned potential PET-MAD and D3(BJ) (80 atoms): 119 s on 16 vCPUs (AMD EPYC).", "first guesses at the step's saddles with the learned potential PET-MAD and D3(BJ) (80 atoms): 288 s on 16 vCPUs (AMD EPYC).", "relaxations with a learned potential, and not DFT (77 atoms): 15 s on one shared H100.", "checks of the proposed structures with the learned potential PET-MAD and D3(BJ) (80 atoms): 25 s on 8 vCPUs (Intel Xeon).", "r²SCAN+rVV10 relaxation of a molecule in the DFT code, with the learned potential PET-MAD choosing the steps, 2 runs (3 atoms): 50 to 120 s each on 8 vCPUs (Intel Xeon).", "r²SCAN+rVV10 single point of a molecule in the DFT code, with a search for lower electronic states, 2 runs (3 atoms): 60 to 72 s each on 8 vCPUs (Intel Xeon).", "rev-vdW-DF2 single point of a molecule in the DFT code, with a search for lower electronic states, 2 runs (3 atoms): 23 to 37 s each on 8 vCPUs (Intel Xeon).", "RPBE single point of a molecule in the DFT code, with a search for lower electronic states, 2 runs (3 atoms): 23 to 30 s each on 8 vCPUs (Intel Xeon).", "HSE06-D3(BJ) single point of a molecule in the DFT code, with a search for lower electronic states, 2 runs (3 atoms): 29 to 50 s each on 8 vCPUs (Intel Xeon).", "rev-vdW-DF2 single point, with a search for lower electronic states, 3 runs (77 to 80 atoms): 36 to 73 s each on 16 vCPUs (AMD EPYC, Intel Xeon 6975P-C).", "RPBE single point, with a search for lower electronic states, 3 runs (77 to 80 atoms): 28 to 82 s each on 16 vCPUs (AMD EPYC, Intel Xeon).", "HSE06-D3(BJ) single point, with a search for lower electronic states (80 atoms): 456 s on 16 vCPUs (Intel Xeon).", "HSE06-D3(BJ) single point, with a search for lower electronic states, 2 runs (77 to 80 atoms): 15 to 16 s each on one H100.", "r²SCAN+rVV10 force constants by finite differences in the DFT code, 6 runs (77 to 80 atoms): 838 to 1,429 s each on 16 vCPUs (AMD EPYC 9755, Intel Xeon 6975P-C).", "r²SCAN+rVV10 force constants by finite differences in the DFT code, 2 runs (3 atoms): 111 to 143 s each on 8 vCPUs (Intel Xeon).", "rev-vdW-DF2 single points on 3 structures in the DFT code, with a search for lower electronic states (80 atoms): 401 s on 16 vCPUs (Intel Xeon).", "RPBE single points on 3 structures in the DFT code, with a search for lower electronic states (80 atoms): 644 s on 16 vCPUs (Intel Xeon).", "HSE06-D3(BJ) single points on 3 structures in the DFT code, with a search for lower electronic states (80 atoms): 43 s on one H100."]}